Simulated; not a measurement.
{"formula": "Ca2Au5Si2", "space_group": "P4/mmm", "property": "orbital make-up of the electronic states", "method": {"name": "r²SCAN, with Löwdin's projections of the states", "program": "our DFT code", "known_error": "In our tests on 61 crystals, our DFT code and VASP agreed within 0.05 eV on a centre and 1 point on a share nine times in ten, but another choice of orbitals often changes a share by 10 to 60% of itself, and typically moves a centre by 0.1 eV, or by 0.3 for an early metal's d and 0.7 for a metal's p."}, "notes": ["Our DFT code projects the states on free atoms' orbitals, made orthogonal by Löwdin's method, and our own script averages over energy, so counts and shares are approximate.", "A shell's centre is the mean energy of the middle 80% of its filled states, over all its element's atoms, and its marks are the means around their 10% and 90% points. Its count includes its share of the bonds, so a formally empty shell has one too.", "Energies are from the Fermi level, and states are counted down to −12 eV, or −17 for Si 3p. A shell may have gaps between its marks, so its centre is a mean and needn't be a level. Weight in a distant band can pull a mark far out, and the centre too.", "Densities of states are of both spins, and are converged to about 5%, except beside narrow peaks and in dips. Those at the Fermi level are averaged over about 0.1 eV, so beside a steep edge they take in its tail.", "The empty d shell of Ca is projected on for the shares, and not for the counts.", "The d shell of Ca is wide enough to take in part of the neighbours' states, so its weight at the Fermi level can be too high.", "These states are calculated without spin–orbit coupling, which would split Au 5d."], "caution": "Some of these results are doubtful; see the notes after them.", "structure": {"cell": {"a": 4.437, "c": 8.843}, "sites": [["Ca", "1a", 0, 0, 0], ["Ca", "1b", 0, 0, 0.5], ["Au", "1c", 0.5, 0.5, 0], ["Au", "4i", 0, 0.5, 0.2372], ["Si", "2h", 0.5, 0.5, 0.3645]], "relaxed_in": "r²SCAN", "starting_structure": "a calculated one from the Alexandria database"}, "values": {"filled_shells": {"Au 5d": {"electrons_per_atom": 9.7, "centre_eV": -5.17, "lower_mark_eV": -6.6, "upper_mark_eV": -3.6}, "Si 3p": {"electrons_per_atom": 3.3, "centre_eV": -4.21, "lower_mark_eV": -7.7, "upper_mark_eV": -0.8}}, "states_at_the_fermi_level_per_eV_per_atom": 0.29, "mean_states_per_eV_per_atom_in_ranges_from_the_fermi_level": {"−1.5 to 0 eV": 0.31, "−0.3 to 0 eV": 0.29, "0 to 0.3 eV": 0.28, "0 to 1.5 eV": 0.35}, "shares_at_the_fermi_level_percent": {"Ca 3d": 20, "Si 3p": 19, "Au 5d": 14, "the rest": 47}, "states_at_the_fermi_level_per_eV_per_atom_of_its_element": {"Ca 3d": 0.26, "Au 5d": 0.076, "Si 3p": 0.25}}, "ground_state": {"method": "r²SCAN", "program": "our DFT code", "energy_above_hull_meV_per_atom": 55, "magnetic_order": "none"}, "notes_on_the_results": {"notes": ["Within 1.5 eV of the Fermi level the density of states, per eV and atom and averaged over about 0.1 eV, is highest (0.48) at the upper end of that range. Within 1.5 eV of the Fermi level it is lowest (0.26) at −0.75 eV.", "The rest of the states lies in shells that aren't named, such as most elements' outer s, or in no orbital, as between the atoms. At the Fermi level it is so large that the named shells are a poor description. Most metals' empty p shells aren't projected on, so their neighbours' counts and shares take in part of that weight."]}, "run_times": {"this_property": ["Our DFT code, r²SCAN single point with density of states, 2 runs (9 atoms, 256 k-points, 1,800-point k-mesh for the density of states): 14 to 16 s each on 16 vCPUs (AMD EPYC).", "Of these, the runs added for the analysis of the shells (methods run: r²SCAN) used 4.3 vCPU-minutes.", "Of these, the runs added for the analysis of the Fermi level (methods run: r²SCAN) used 3.7 vCPU-minutes.", "A calculation may also rest on runs that weren't added for it."]}}